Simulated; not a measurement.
{"formula": "InSnF3", "space_group": "Cmcm", "property": "electric field gradients and quadrupole couplings", "method": {"name": "r²SCAN+rVV10", "program": "dft", "known_error": "In our tests on 74 crystals, 83 quadrupole couplings of various elements lay typically 10% from the measured ones, and within 25% four times in five, though small ones can be far off."}, "notes": ["The gradients are for atoms at rest. Vzz is the tensor's principal value of largest size. A coupling is the size of eQVzz/h, for the isotope's tabulated quadrupole moment Q (Stone, IAEA, INDC(NDS)-0833, 2021). A site's number counts its element's sites in the structure's order.", "Spin–orbit coupling is left out, which can move the gradients at and beside In and Sn. In our tests it moved some heavy elements' by next to nothing, and Bi's in Bi₂Se₃ by over half.", "The remaining notes are on the crystal's structure and ground state.", "The gap of a halide in r²SCAN+rVV10 is typically 25 to 35% too narrow, by our tests."], "values": {"sites": {"In": {"Vzz_1e21_V_per_m2": -6.07, "asymmetry": 0.36, "Vzz_axis": "along b", "isotope": "115In", "quadrupole_coupling_size_MHz": 113, "highest_NQR_line_MHz": 18.7}, "Sn": {"Vzz_1e21_V_per_m2": -25.0, "asymmetry": 0.06}, "F1": {"Vzz_1e21_V_per_m2": 8.65, "asymmetry": 0.15}, "F2": {"Vzz_1e21_V_per_m2": 6.96, "asymmetry": 0.56}}}, "structure": {"cell": {"a": 4.329, "b": 14.129, "c": 6.049}, "sites": [["In", "4c", 0, 0.1669, 0.25], ["Sn", "4c", 0, 0.4262, 0.25], ["F", "4c", 0, 0.8889, 0.25], ["F", "8f", 0, 0.315, 0.0282]], "relaxed_in": "r²SCAN+rVV10", "starting_structure": "a calculated one from the Alexandria database"}, "ground_state": {"method": "r²SCAN+rVV10", "program": "dft", "energy_above_hull_meV_per_atom": 106, "magnetic_order": "none"}, "notes_on_the_results": {"notes": ["By Löwdin's projections, In's p orbital along the axis of Vzz holds 0.31 electrons, and the two across it 0.22 each on average. These counts move charge from anions to cations, so they compare only between sites with like neighbours, and to about 0.03 electron. In our tests an imbalance of under 0.2 electron followed the gradient poorly."]}, "run_times": {"this_property": ["r²SCAN+rVV10 single point with electric field gradients (10 atoms, 216 k-points): 14 s on 4 vCPUs (AMD EPYC).", "r²SCAN+rVV10 single point (10 atoms, 216 k-points): 19 s on 4 vCPUs (AMD EPYC).", "Together these used 2.2 vCPU-minutes."]}}